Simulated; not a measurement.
{"material": "amorphous Al₂Ba₂O₅ on monolayer MoS₂", "family": "amorphous insulators on monolayer channels", "design": {"channel": "MoS2", "host": "Al", "guest": "Ba", "share": 0.5, "nitrogen": 0}, "what": "one cell of amorphous Al₂Ba₂O₅", "formula": "Al24Ba24O60", "method": "Quenched from the melt with the learned potential PET-MAD, which also gave the vibrations, and relaxed with its cell in r²SCAN (our DFT code). The gap with vibrations is from one snapshot, so its difference from the gap at rest is noisy. A gap is at Γ. It passes over one filled level for every 20 anions, and up to as many empty ones that are spread over fewer than ten atoms. Our DFT code is version 0.2.0, and VASP is version 6.6.1, in our patched build r10. PET-MAD gives forces in two ways, as the gradient of its energy and by a quicker direct prediction, which needn't agree with it. This cell was quenched with the gradient, and the glasses in the method's own check against measurements with the direct forces. The optical permittivity is from r²SCAN in VASP.", "check_against_measurements": {"summary": "This method failed its check, against 20 barriers for holes by photoemission on MoS₂ and WS₂ of one or more layers. A change of insulator was 1.31 eV off (root mean square), where 0.5 was allowed and predicting no change gives 1.28. The values were 1.0 eV off, and the worst, one each of TiO₂ and ZnO, 2.5 eV. Three changes of channel on silica were 0.95 eV off, against 0.57. Six conduction edges by internal photoemission were from 0.4 eV too low to 1.4 eV too high. These figures are from before hydrogen was tethered to the anions in the melt. The channel's gap, which the barrier for electrons subtracts, is unchecked, as are the density, the permittivity and the bonds.", "properties": {}}, "caveats": ["By our own rule, a cell is partly crystallised if its cations' strongest Bragg peak is over half a perfect crystal's. Glassy ones have 0.15 to 0.4 of it, and some lie between.", "The hybrid's gaps of these glasses can miss those of real films by about 2 eV either way. Silica's is 9.9 eV against a measured 8.9 (Afanas'ev and Stesmans, 2000)."], "quench_ps": 13.8, "partly_crystallised": false, "density_g_cm3": 4.356, "optical_permittivity_zz": 3.017, "gap_ev": {"r2scan": 3.667, "hse06": 4.597, "dielectric_dependent_pbe0": 6.049, "dielectric_dependent_pbe0_with_vibrations": 5.733}, "cations": {"Al": {"anions_around": 4.0, "median_bond_angstrom": 1.768}, "Ba": {"anions_around": 5.917, "median_bond_angstrom": 2.749}}, "largest_force_left_ev_angstrom": 0.034, "structure_from_learned_potential": {"lattice_angstrom": [[12.341, 0.0, 0.0], [0.0, 12.341, 0.0], [0.0, 0.0, 12.341]], "sites_fractional": [["O", 0.6531, 0.6565, 0.0391], ["O", 0.3845, 0.535, 0.3894], ["O", 0.8252, 0.2215, 0.5341], ["Ba", 0.4728, 0.6635, 0.9017], ["O", 0.5012, 0.7619, 0.2752], ["O", 0.7696, 0.0892, 0.0435], ["Ba", 0.4886, 0.1532, 0.2212], ["Ba", 0.0212, 0.1194, 0.5925], ["Al", 0.1926, 0.868, 0.6051], ["O", 0.605, 0.2428, 0.0518], ["Al", 0.3154, 0.0335, 0.4339], ["O", 0.088, 0.6613, 0.1028], ["O", 0.3113, 0.6975, 0.0378], ["Ba", 0.6928, 0.591, 0.7301], ["Ba", 0.0833, 0.5955, 0.3246], ["O", 0.4406, 0.339, 0.4918], ["Al", 0.6707, 0.1508, 0.9623], ["Ba", 0.4009, 0.8701, 0.1253], ["O", 0.3517, 0.9248, 0.3423], ["O", 0.8142, 0.6932, 0.8701], ["Al", 0.7874, 0.0217, 0.3428], ["Al", 0.8389, 0.4901, 0.2885], ["Al", 0.701, 0.9753, 0.0927], ["Ba", 0.3711, 0.6616, 0.5728], ["O", 0.9297, 0.1753, 0.7655], ["O", 0.463, 0.865, 0.9065], ["Al", 0.1925, 0.6162, 0.0189], ["O", 0.3751, 0.0612, 0.9105], ["O", 0.715, 0.5203, 0.2168], ["O", 0.9949, 0.148, 0.1736], ["Al", 0.7588, 0.2507, 0.4144], ["O", 0.7273, 0.9575, 0.232], ["O", 0.5283, 0.4603, 0.0829], ["O", 0.8051, 0.1645, 0.3085], ["Ba", 0.8921, 0.4141, 0.571], ["O", 0.523, 0.852, 0.5005], ["Al", 0.0073, 0.7779, 0.1203], ["O", 0.9668, 0.3244, 0.9482], ["O", 0.8748, 0.7235, 0.0908], ["Al", 0.8879, 0.2887, 0.8358], ["O", 0.7562, 0.242, 0.8912], ["O", 0.5658, 0.3796, 0.8733], ["O", 0.7277, 0.8697, 0.0069], ["Ba", 0.7155, 0.116, 0.6758], ["Al", 0.5061, 0.2113, 0.4954], ["Al", 0.4622, 0.8467, 0.3763], ["Al", 0.1683, 0.2432, 0.4163], ["O", 0.5581, 0.0053, 0.0739], ["O", 0.7122, 0.5458, 0.5373], ["O", 0.21, 0.1119, 0.3817], ["Ba", 0.4473, 0.9761, 0.6854], ["O", 0.8657, 0.6035, 0.3749], ["Al", 0.5109, 0.3391, 0.0032], ["Ba", 0.9448, 0.5437, 0.9872], ["O", 0.4351, 0.108, 0.4319], ["O", 0.5276, 0.1828, 0.6318], ["Ba", 0.9895, 0.0831, 0.9741], ["Ba", 0.0829, 0.6341, 0.6818], ["O", 0.6021, 0.0721, 0.8666], ["O", 0.0578, 0.889, 0.0418], ["Ba", 0.8182, 0.2868, 0.1248], ["Ba", 0.7217, 0.7449, 0.2472], ["Al", 0.7676, 0.7378, 0.9955], ["Al", 0.7999, 0.6485, 0.4966], ["O", 0.8844, 0.6805, 0.6074], ["O", 0.2784, 0.8113, 0.7056], ["O", 0.934, 0.0183, 0.3661], ["O", 0.6858, 0.8957, 0.6605], ["O", 0.0255, 0.8037, 0.2602], ["Ba", 0.8615, 0.8457, 0.7489], ["O", 0.9468, 0.4566, 0.2038], ["Al", 0.1469, 0.4079, 0.5879], ["Ba", 0.2225, 0.8515, 0.8936], ["O", 0.0704, 0.4924, 0.5034], ["O", 0.7162, 0.9953, 0.46], ["Ba", 0.1397, 0.9844, 0.2226], ["O", 0.2802, 0.4615, 0.5801], ["O", 0.3217, 0.0751, 0.1314], ["O", 0.2162, 0.4833, 0.0677], ["Ba", 0.1268, 0.3176, 0.1671], ["Ba", 0.1699, 0.3654, 0.8862], ["O", 0.061, 0.9096, 0.6523], ["O", 0.7944, 0.3804, 0.3679], ["Al", 0.6666, 0.8768, 0.5218], ["O", 0.1476, 0.6212, 0.8843], ["Ba", 0.5922, 0.4639, 0.3982], ["O", 0.8064, 0.4039, 0.7825], ["O", 0.4861, 0.5734, 0.7172], ["O", 0.0818, 0.4209, 0.7127], ["O", 0.2436, 0.3506, 0.3566], ["O", 0.7387, 0.7708, 0.458], ["Al", 0.7064, 0.376, 0.8844], ["Al", 0.6591, 0.5223, 0.0856], ["Ba", 0.9756, 0.8327, 0.4541], ["Al", 0.9528, 0.1485, 0.3077], ["O", 0.1626, 0.2693, 0.5558], ["Al", 0.5021, 0.9983, 0.9368], ["O", 0.1757, 0.1797, 0.9831], ["Ba", 0.4355, 0.3654, 0.7058], ["O", 0.0324, 0.2419, 0.3739], ["O", 0.6175, 0.2448, 0.411], ["O", 0.3839, 0.2772, 0.0096], ["Ba", 0.3783, 0.5541, 0.1876], ["Al", 0.3122, 0.1473, 0.0066], ["O", 0.7439, 0.4493, 0.9988], ["Al", 0.3306, 0.4191, 0.4495], ["O", 0.1654, 0.7593, 0.5148], ["O", 0.2733, 0.9783, 0.5575]]}, "structure_after_r2scan": {"lattice_angstrom": [[12.074, -0.735, -0.276], [-0.735, 12.692, -0.23], [-0.276, -0.23, 12.252]], "sites_fractional": [["O", 0.6647, 0.6473, 0.0564], ["O", 0.3802, 0.513, 0.3748], ["O", 0.8259, 0.2363, 0.5436], ["Ba", 0.5025, 0.713, 0.8904], ["O", 0.4904, 0.7652, 0.2493], ["O", 0.7174, 0.0857, 0.0755], ["Ba", 0.4785, 0.1488, 0.2314], ["Ba", 0.9913, 0.1437, 0.6063], ["Al", 0.2087, 0.8267, 0.5827], ["O", 0.5673, 0.2394, 0.0519], ["Al", 0.351, 0.0234, 0.4409], ["O", 0.1242, 0.7252, 0.0315], ["O", 0.3442, 0.6821, 0.0153], ["Ba", 0.6944, 0.5674, 0.7391], ["Ba", 0.1195, 0.568, 0.3483], ["O", 0.4268, 0.3205, 0.4739], ["Al", 0.6413, 0.1519, 0.9789], ["Ba", 0.3274, 0.8411, 0.1421], ["O", 0.4111, 0.9573, 0.3303], ["O", 0.7704, 0.7278, 0.8703], ["Al", 0.7558, 0.0196, 0.3516], ["Al", 0.8435, 0.5032, 0.3062], ["Al", 0.6478, 0.9643, 0.1158], ["Ba", 0.4256, 0.6501, 0.5501], ["O", 0.9022, 0.1735, 0.7862], ["O", 0.4143, 0.8845, 0.8697], ["Al", 0.2064, 0.6224, 0.998], ["O", 0.3286, 0.0542, 0.9683], ["O", 0.7183, 0.5306, 0.2338], ["O", 0.9818, 0.1623, 0.1725], ["Al", 0.7612, 0.2528, 0.4183], ["O", 0.6398, 0.9575, 0.2691], ["O", 0.5279, 0.4483, 0.092], ["O", 0.8067, 0.1564, 0.325], ["Ba", 0.881, 0.4275, 0.5956], ["O", 0.5641, 0.8418, 0.466], ["Al", 0.0335, 0.8116, 0.0865], ["O", 0.9688, 0.3318, 0.9715], ["O", 0.8954, 0.7417, 0.0868], ["Al", 0.8819, 0.288, 0.8587], ["O", 0.7461, 0.2409, 0.9206], ["O", 0.5736, 0.3872, 0.8779], ["O", 0.7098, 0.8581, 0.0677], ["Ba", 0.6979, 0.1315, 0.683], ["Al", 0.5169, 0.2273, 0.5125], ["Al", 0.5198, 0.8774, 0.3359], ["Al", 0.1848, 0.1999, 0.4171], ["O", 0.5068, 0.9746, 0.0796], ["O", 0.6835, 0.5805, 0.524], ["O", 0.275, 0.1114, 0.3717], ["Ba", 0.4651, 0.9331, 0.672], ["O", 0.8788, 0.6176, 0.3933], ["Al", 0.4986, 0.3413, 0.9937], ["Ba", 0.9585, 0.546, 0.0193], ["O", 0.4607, 0.0946, 0.5231], ["O", 0.5814, 0.2781, 0.6356], ["Ba", 0.9475, 0.0813, 0.9746], ["Ba", 0.1114, 0.6147, 0.6701], ["O", 0.56, 0.076, 0.8778], ["O", 0.0466, 0.9204, 0.0003], ["Ba", 0.8237, 0.2918, 0.1463], ["Ba", 0.73, 0.7476, 0.2576], ["Al", 0.7672, 0.7487, 0.0101], ["Al", 0.8117, 0.6589, 0.5123], ["O", 0.8878, 0.6471, 0.637], ["O", 0.3062, 0.7708, 0.6667], ["O", 0.876, 0.9752, 0.2989], ["O", 0.6822, 0.8978, 0.6736], ["O", 0.0994, 0.8541, 0.2154], ["Ba", 0.8795, 0.8295, 0.7309], ["O", 0.9473, 0.4757, 0.2192], ["Al", 0.1414, 0.3779, 0.5727], ["Ba", 0.2001, 0.8679, 0.8595], ["O", 0.0588, 0.4578, 0.4984], ["O", 0.7448, 0.0064, 0.4891], ["Ba", 0.1601, 0.0515, 0.176], ["O", 0.2766, 0.4503, 0.5673], ["O", 0.3142, 0.2091, 0.1403], ["O", 0.1908, 0.5212, 0.0951], ["Ba", 0.1427, 0.3288, 0.1543], ["Ba", 0.1602, 0.3682, 0.8749], ["O", 0.0967, 0.8554, 0.6663], ["O", 0.797, 0.3823, 0.3709], ["Al", 0.6955, 0.8799, 0.5342], ["O", 0.1496, 0.5717, 0.8709], ["Ba", 0.5886, 0.448, 0.3876], ["O", 0.8148, 0.3967, 0.8067], ["O", 0.4935, 0.5787, 0.7235], ["O", 0.0663, 0.368, 0.6923], ["O", 0.2138, 0.3259, 0.3588], ["O", 0.7972, 0.7955, 0.4957], ["Al", 0.7107, 0.3728, 0.9032], ["Al", 0.6641, 0.5177, 0.097], ["Ba", 0.0213, 0.8579, 0.4029], ["Al", 0.9393, 0.1083, 0.2926], ["O", 0.1703, 0.2438, 0.5524], ["Al", 0.4537, 0.0004, 0.9463], ["O", 0.1493, 0.1828, 0.9788], ["Ba", 0.4275, 0.3724, 0.7125], ["O", 0.0527, 0.124, 0.3851], ["O", 0.6146, 0.2354, 0.4058], ["O", 0.3644, 0.2966, 0.9359], ["Ba", 0.4042, 0.573, 0.1777], ["Al", 0.2936, 0.1832, 0.9982], ["O", 0.7534, 0.447, 0.0229], ["Al", 0.3231, 0.4004, 0.4395], ["O", 0.1534, 0.728, 0.4826], ["O", 0.2748, 0.9389, 0.5247]]}, "run_times": ["r²SCAN and HSE06 on the channel in our DFT code, 2 runs (3 to 12 atoms): 8 to 30 s each on 16 vCPUs (AMD EPYC, Intel Xeon).", "melt and quench of the film with PET-MAD, 16 runs (129 atoms): 1,445 to 2,740 s each on 4 vCPUs (AMD EPYC, Intel Xeon).", "relaxation of the sheet on the film with PET-MAD and D3, 16 runs (165 atoms): 342 to 574 s each on 4 vCPUs (AMD EPYC).", "r²SCAN+rVV10 relaxation of the stack in our DFT code, 16 runs (165 atoms): 87 to 425 s each on 16 vCPUs (AMD EPYC, Intel Xeon).", "melt, quench and vibrations of the glass with PET-MAD, on its energy's gradient, 6 runs (108 atoms): 2,000 to 3,455 s each on 4 vCPUs (AMD EPYC, Intel Xeon).", "r²SCAN relaxation of the glass in our DFT code, 6 runs (108 atoms): 243 to 555 s each on 16 vCPUs (AMD EPYC, Intel Xeon).", "levels of the glass in our DFT code, once with HSE06 and twice with dielectric-dependent PBE0, 6 runs (108 atoms): 201 to 757 s each on 16 vCPUs (AMD EPYC, Intel Xeon)."]}